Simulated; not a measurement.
{"formula": "PuRuAsH2", "space_group": "Cmcm", "property": "magnetic ground state among collinear orders", "method": {"name": "r²SCAN", "program": "dft", "known_error": "On compounds of Ce, Yb and the actinides in our tests, it told rightly whether a magnet has a net moment or is an antiferromagnet in 29 of 41, and gave moments to 30 of 43 that have no magnetic order."}, "notes": ["The moments are spins alone, and a site's is that within a sphere whose radius is about 0.4 of its atom's shortest bond.", "The values with spin–orbit coupling rest on a further run, with no atom moved and the spins started along c. All the others leave it out. A small change in an actinide's spin doesn't show that the coupling matters little.", "The polarisation is averaged over about 0.1 eV.", "A partly filled 5f shell has several states in r²SCAN, and a calculation can end in one that is up to 0.1 eV per atom above the lowest, with another gap and another ranking of the magnetic orders. In our tests, r²SCAN's volumes for metals with moments on plutonium ran from 6% too small to 10% too large.", "The moments on plutonium are the spins alone, without the orbital moment, which opposes the spin and is usually as large or larger. The real moments on plutonium, and their order, may be quite different, and in many such metals they vanish. With five 5f electrons plutonium's real moment is about 1 μB at most, and with six it is zero, so a larger spin here doesn't mean a larger real moment.", "DFT can miss strong correlation in the 5f bands of plutonium, so the real states at the Fermi level may be quite different.", "r²SCAN can give a metal moments that are too large, or that the real one lacks, and can choose the wrong order."], "caution": "Some of these results are doubtful; see the notes after them.", "values": {"magnetic_order": "ferromagnetic", "kind_of_order_is_decided_in_this_method": true, "net_moment_μB_per_formula_unit": 5.24, "magnetisation_T": 0.98, "site_moments_μB": {"Pu": 4.4, "Ru": 0.06, "As": -0.09}, "spin_polarisation_at_fermi_level_percent": 67, "with_spin_orbit": {"sizes_of_spin_moments_μB": {"Pu": 4.19}, "net_spin_moment_μB_per_formula_unit": 5.11}, "without_it_on_the_same_k_points": {"sizes_of_spin_moments_μB": {"Pu": 4.41}, "net_spin_moment_μB_per_formula_unit": 5.29}, "list_of_orders": [{"order": "parallel spins", "energy_meV_per_magnetic_atom": 0}, {"order": "spins opposed in half of the Pu–Pu pairs at 3.68 Å, all at 3.98 Å and all at 5.29 Å", "energy_meV_per_magnetic_atom": 16.7}, {"order": "spins opposed in 1/4 of the Pu–Pu pairs at 3.68 Å, half at 3.98 Å and 1/4 at 5.29 Å", "energy_meV_per_magnetic_atom": 29}, {"order": "spins opposed in half of the Pu–Pu pairs at 3.68 Å, none at 3.98 Å and half at 5.29 Å", "energy_meV_per_magnetic_atom": 34}, {"order": "spins opposed in all of the Pu–Pu pairs at 3.68 Å, none at 3.98 Å and none at 5.29 Å", "energy_meV_per_magnetic_atom": 51}]}, "structure": {"cell": {"a": 3.977, "b": 10.528, "c": 5.939}, "sites": [["Pu", "4c", 0, 0.2923, 0.25], ["Ru", "4a", 0, 0, 0], ["As", "4c", 0, 0.5762, 0.25], ["H", "8f", 0, 0.1593, 0.5645]], "relaxed_in": "r²SCAN", "starting_structure": "a calculated one from the Alexandria database"}, "ground_state": {"method": "r²SCAN", "program": "dft", "energy_above_hull_meV_per_atom": 0}, "notes_on_the_results": {"notes": ["By their coarse meshes of k-points, the list's energies can be several meV off.", "This is the lowest state found from ten collinear starts. The list's distances and energies, per Pu, are from rougher runs with fewer k-points, on the structure relaxed from parallel spins. With the two compared states relaxed and with the full k-points, the best other state lies 15.1 meV per Pu higher. The list leaves out further states, from +37 up."]}}